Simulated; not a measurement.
{"property": "capture of carriers at a defect's level", "host": "α-Al₂O₃", "formula": "Al2O3", "space_group": "R-3c", "defect": "F on a site of O next to a vacancy of Al", "symbol": "F_O–v_Al", "level": "(+3/+2)", "series": ["Capture at the levels of F_O–v_Al in α-Al₂O₃", "Capture at the (+3/+2) level of F_O in α-Al₂O₃, alone and with a neighbouring defect", "Capture at the (+3/+2) level of v_Al in α-Al₂O₃, alone and with a neighbouring defect"], "method": "Every value is calculated by DFT, and not measured, in our plane-wave PAW DFT code. Each is under its method's name: the screened hybrid HSE06; DD-r²SCAN, which is r²SCAN with a share of 1/ε∞ = 0.322 of unscreened exact exchange; the middle-range hybrid HISS; or plain r²SCAN, whose gap is too narrow. The cell has 190 sites, on r²SCAN's lattice, with one mean-value k-point and smooth cutoffs centred on 510 eV (HSE06 and HISS) and 570 eV (DD-r²SCAN and r²SCAN). Each charge's start came from a search of many sites, shapes and spins in r²SCAN and HSE06, on an earlier build. HSE06 relaxed those starts. To find two states that a downhill path joins, one charge's structure is then given the other charge and relaxed. Each method relaxed both states at those spins, and followed each along the line through the minima, with closed shells kept unpolarised. Lower electronic states were searched for at both minima's structures, and not at the other points. The points take a looser SCF tolerance than the default, which moved a test's energy by under 0.2 meV. Where the carrier leaves its orbital on the defect, the difference of the two curves is extended as a straight line. Levels have Kumagai and Oba's correction (Phys. Rev. B 89, 195205), and count from that method's own band edges. The ions beyond the cell are added, as a second vibration that a point charge displaces, to the relaxation energies, Huang–Rhys factors, light, barriers and cross-sections. Cross-sections follow Alkauskas, Yan and Van de Walle (Phys. Rev. B 90, 075202), on each method's anharmonic curves. All take HSE06's electron–phonon coupling with the bands within 26 meV of the edge, uncorrected for the cell's charge, and a point charge's Sommerfeld factor at HSE06's harmonic mean mass. That analysis is by our own code. There is no spin–orbit coupling, dispersion term, vibrational entropy or narrowing of the gap by vibrations.", "lab_check": {"result": "This kind missed most of the marks that were set before it was compared with measurements. Only its levels passed. The figures are HSE06's, mostly for Si, Ge and GaN, and no gate oxide or silicon nitride was checked.", "levels": "Passed in HSE06 and DD-r²SCAN, and missed in the other two. 55 of 57 were found, and missed by 0.13 eV on average (10% of the gap), and by up to 0.67. DD-r²SCAN's missed by 0.13, HISS's by 0.18 and r²SCAN's by 0.28. Differences within a host missed by 0.14 eV, which is 90% of their mean size, though those over 0.2 eV had the right sign in 93% of pairs. The only three in oxides (Ga₂O₃ and ZnO) were all about 0.4 eV too shallow (34 to 71% of their depth). HSE06's gaps of GaN and AlN are 8% too narrow, and the other hybrids' 5 to 16% too wide. Oxides' gaps may be further off.", "relaxation_energies": "Missed. 20 were too large by 0.17 eV on average (53% of the measured mean), as an offset and not a factor, and the other hybrids' were larger still. In GaN about 0.07 eV of that comes from how the measured ones are defined. Changes within a host were good to 28%, and those over 0.1 eV had the right sign in 96% of pairs. Ten phonon energies were 37% too low, largely as they leave out the ions beyond the cell.", "light": "Missed. All 16 energies were too low, by 0.45 eV on average (17%; DD-r²SCAN's missed by 12% and HISS's by 11%) and by up to 1.3 in ZnO, though changes over 0.2 eV within a host all had the right sign. Ten widths in GaN were within 11% on average, but their order was unreliable.", "cross_sections": "Missed badly. 30 of 44 got a value. The 16 that release under three times their relaxation energy were off by a median factor of 10, and by up to 10⁵. The other 14 were off by a median factor of about 6,000, and by up to 10¹⁰ or more, nearly all too low, as were all 7 at attractive centres.", "barriers": "Missed. The cross-sections' own had a value for only 11, which missed by 0.02 eV on average, or as much as their size. Of the 16 classical barriers on the curves, 8 were under 0.1 eV, and the rest were 0.12 to 2.3 eV. So a high barrier or a small cross-section here doesn't show that the real capture is slow."}, "known_error": "A random sample, of 69 levels of 25 defects, was repeated in HSE06 in a cell about twice as large, at one k-point. In gaps over 2 eV the levels moved by 0.3% of the gap on average, the relaxation energies by 1.5% of their mean and the barriers by 5% of theirs. In narrower gaps those were 1.3%, 7% and 27%, the last mostly in a few cases. Cross-sections typically moved under twofold, but at worst by over 10⁵ (in Ge). By the later, fuller set of those repeats, about one in nine distances between the minima, and one in seven Huang–Rhys factors, moved by 10% or more. Searching 26 crossings in all coordinates changed their barriers by about 20% of their mean, and lowered 5 by over 0.1 eV. In a small cell, VASP's HSE06 repeated 172 sums of the two relaxation energies to 0.3% of their mean in the wider gaps, and to 0.5% in the narrower. In one more it ended in another electronic state, and was 55% higher. A barrier that rests on an extended curve is rough. Searching 61 defects again, with three times the random moves, found a lower state at 7 of their 183 stable charges (4%).", "definitions": "Q is the mass-weighted distance along the straight line from the higher charge's minimum (x = 0) to the lower's (x = 1). A charge's relaxation energy is its energy at the other's structure above its own minimum. Its phonon energy is from the cell's curvature along Q about that minimum, and its Huang–Rhys factor counts the phonons in its relaxation. A barrier on the curves is the least classical energy at which the two states meet, with the carrier at its band's edge. Tunnelling or a crossing off the line can make a real activation energy far lower, and a repulsive centre's field adds to it. Marcus's is (released − λ)²/4λ, for the mean relaxation energy λ, where the two are within twofold. A capture is inverted if it releases more than the final charge's relaxation energy. Light's energies are vertical ones, between the level and that band's edge. They're given where they lie in the gap and both charges keep the carrier on the defect, and don't show that it glows. A width is at half height, for a Gaussian. It takes one vibration along the line for all those in the cell, and so is narrower than they would give wherever soft and stiff ones both take part. A cross-section is for direct capture by many phonons alone, into one final structure, and is the coefficient over √(3kT/m), with the density-of-states mass. It leaves out capture through excited or hydrogen-like states, other vibrations, Auger capture and light, so a real one can be far larger. The carrier is taken to be in its band, though many oxides trap holes by themselves. A host's atom between the sites, with an empty site beside it, has sometimes just swung aside by about 1 Å, with its bonds whole. A small v is a vacancy.", "notes_with_values_in_HSE06_unless_they_name_another_method": ["Some of these results are doubtful; see the notes after them."], "band_gap_eV": {"HSE06": 8.11, "DD-r²SCAN": 10.15, "HISS": 9.45, "r²SCAN": 7.15}, "level_above_valence_band_eV": {"HSE06": 0.23, "DD-r²SCAN": 1.19, "HISS": 0.76, "r²SCAN": -0.55}, "distance_between_the_minima_u½Å": {"HSE06": 1.86, "DD-r²SCAN": 2.04, "HISS": 1.97, "r²SCAN": 1.31}, "longest_move_of_an_atom_Å": {"HSE06": 0.18, "DD-r²SCAN": 0.21, "HISS": 0.19, "r²SCAN": 0.11}, "part_of_each_relaxation_energy_from_ions_beyond_the_cell_eV": 0.39, "states": [{"charge": 3, "net_spin_μB": 1, "structure_in_HSE06": "One F lies on a 4-fold site of O, with 3 Al at 1.84 to 2.05 Å. A 6-fold site of Al is empty, 1.90 Å from the F. Of the host's other atoms, these have drawn together: O–O from 2.73 to 1.31 Å. Of the host's other atoms, these have drawn apart: O–Al from 1.97 to 3.09 Å.", "relaxation_is_a_rough_one_from_an_extended_curve_in": "HSE06 and r²SCAN", "relaxation_energy_eV": {"HSE06": 1.52, "DD-r²SCAN": 1.66, "HISS": 1.7, "r²SCAN": 0.69}, "phonon_energy_meV": {"HSE06": 58, "DD-r²SCAN": 58, "HISS": 60, "r²SCAN": 42}, "Huang_Rhys_factor": {"HSE06": 23.0, "DD-r²SCAN": 25.0, "HISS": 25.0, "r²SCAN": 11.0}}, {"charge": 2, "net_spin_μB": 2, "structure_in_HSE06": "One F lies on a 4-fold site of O, with 3 Al at 1.84 to 2.03 Å. A 6-fold site of Al is empty, 1.93 Å from the F. Of the host's other atoms, these have drawn together: O–O from 2.73 to 1.48 Å. Of the host's other atoms, these have drawn apart: O–Al from 1.97 to 2.95 Å.", "relaxation_energy_eV": {"DD-r²SCAN": 1.76, "r²SCAN": 0.87}, "phonon_energy_meV": {"HSE06": 56, "DD-r²SCAN": 56, "HISS": 58, "r²SCAN": 53}, "Huang_Rhys_factor": {"HSE06": 21.0, "DD-r²SCAN": 28.0, "HISS": 27.0, "r²SCAN": 13.0}}], "electron_capture": {"reaction": "F_O–v_Al(+3) + e⁻ → F_O–v_Al(+2)", "centre": "attractive", "energy_released_eV": {"HSE06": 7.88, "DD-r²SCAN": 8.96, "HISS": 8.69, "r²SCAN": 7.7}, "barrier_rests_on_an_extended_curve_in": "HSE06, DD-r²SCAN, HISS and r²SCAN", "barrier_on_the_curves_eV": {"HSE06": "over 2.5", "DD-r²SCAN": "over 2.5", "HISS": "over 2.5", "r²SCAN": "over 2.5"}, "Marcus's_barrier_eV": {"HSE06": "over 2.5", "DD-r²SCAN": "over 2.5", "HISS": "over 2.5", "r²SCAN": "over 2.5"}, "emitted_light_eV": {"HSE06": 6.52, "DD-r²SCAN": 7.2, "HISS": 6.95, "r²SCAN": 6.83}, "its_width_at_0_K_eV": {"r²SCAN": 0.6}, "no_cross_section": "No usable electron–phonon coupling was obtained."}, "hole_capture": {"reaction": "F_O–v_Al(+2) + h⁺ → F_O–v_Al(+3)", "centre": "repulsive", "energy_released_eV": {"HSE06": 0.23, "DD-r²SCAN": 1.19, "HISS": 0.76, "r²SCAN": -0.55}, "barrier_rests_on_an_extended_curve_in": "HSE06 and DD-r²SCAN", "barrier_on_the_curves_eV": {"DD-r²SCAN": 0.06}, "Marcus's_barrier_eV": {"HSE06": 0.25, "DD-r²SCAN": 0.04, "HISS": 0.13, "r²SCAN": 0.57}, "absorbed_light_that_frees_the_carrier_eV": {"HSE06": 1.59, "DD-r²SCAN": 2.95, "HISS": 2.5, "r²SCAN": 0.32}, "no_cross_section": "No usable electron–phonon coupling was obtained."}, "agreement_between_methods": {"the_level_lies": {"in the gap's lower half": "HSE06, DD-r²SCAN and HISS", "outside the gap": "r²SCAN"}, "the_lower_barrier_on_the_curves_is": {"the hole's": "HSE06, DD-r²SCAN, HISS and r²SCAN"}, "the_electron's_capture_is": {"inverted": "HSE06, DD-r²SCAN, HISS and r²SCAN"}, "the_hole's_capture_is": {"not inverted": "HSE06, DD-r²SCAN, HISS and r²SCAN"}, "range_of_λ_among_the_hybrids_as_percent_of_its_mean": 17}, "atoms_in_HSE06": {"orbital_that_takes_the_carrier": "By Löwdin's projections at x = 0.5 and one k-point, which can make like atoms differ, it has 48% on O1 (mostly p), 28% on O2 (mostly p) and 7% on O3 (mostly p), and 2% on the half of the atoms that is furthest from the defect.", "bonds_and_near_distances_that_change_most_Å_from_+3_to_+2": ["Al6–O1 2.321 → 2.062", "Al4–O1 2.240 → 2.068", "O1–O2 1.307 → 1.476", "Al7–O2 2.072 → 1.915", "O3–O1 3.170 → 3.319", "O9–Al6 1.824 → 1.937", "O2–F1 3.654 → 3.738", "Al5–O6 1.874 → 1.955", "O3–O2 2.701 → 2.770"], "shortest_distances_between_a_vacancy's_neighbours_Å": ["O–O 1.31 → 1.48 (2.73 in the perfect crystal)", "O–O 2.53 → 2.56 (2.62 in the perfect crystal)", "O–O 2.66 → 2.63 (2.53 in the perfect crystal)", "O–O 2.65 → 2.67 (2.53 in the perfect crystal)", "O–O 2.63 → 2.70 (2.62 in the perfect crystal)", "O–O 2.66 → 2.72 (2.87 in the perfect crystal)"], "columns": "atom | place at x = 0, in Å from the defect's middle | move to x = 1, in Å | moments at x = 0 and 1, in μB | Bader charges likewise", "nearest_atoms": ["F1 | -0.40 0.75 0.42 | 0.00 0.02 0.02 | 0.00 0.00 | -0.93 -0.93", "O1 | 0.08 -2.11 -0.34 | -0.09 -0.05 0.10 | -0.51 0.04 | -0.37 -0.80", "O2 | 0.91 -2.16 -1.35 | -0.03 -0.04 -0.07 | -0.34 0.00 | -0.60 -0.94", "Al1 | -2.02 0.62 1.30 | 0.00 0.00 0.01 | 0.00 0.00 | 2.60 2.60", "O3 | 1.08 0.48 -1.86 | 0.01 0.04 0.01 | 0.01 0.04 | -1.66 -1.67", "Al2 | 0.45 1.93 -0.98 | 0.00 0.01 0.01 | 0.00 0.00 | 2.60 2.60", "Al3 | 0.42 2.05 1.77 | 0.00 0.00 0.00 | 0.00 0.00 | 2.59 2.59", "O4 | 2.30 -0.90 0.49 | -0.02 0.01 -0.01 | 0.73 0.74 | -1.04 -1.03", "O5 | -1.25 -0.77 -2.02 | 0.01 0.01 0.03 | 0.66 0.68 | -1.12 -1.09", "Al4 | -2.06 -2.14 -1.00 | 0.10 -0.01 0.05 | 0.01 0.01 | 2.59 2.59", "Al5 | 2.88 -2.18 -0.81 | -0.11 0.01 -0.04 | 0.01 0.01 | 2.59 2.59", "Al6 | 0.56 -3.63 1.35 | -0.06 0.09 -0.14 | -0.01 0.00 | 2.58 2.58", "Al7 | 0.32 -3.62 -2.70 | 0.02 0.03 0.08 | -0.01 0.00 | 2.58 2.59", "O6 | 4.26 -2.09 0.45 | -0.02 0.00 -0.01 | 0.12 0.12 | -1.63 -1.63", "O7 | 1.31 -4.86 -1.75 | 0.01 -0.05 0.00 | -0.02 0.00 | -1.71 -1.72", "O8 | 2.05 1.89 -3.94 | 0.01 0.00 0.00 | 0.00 0.00 | -1.72 -1.72", "O9 | 1.15 -4.80 2.62 | -0.01 0.05 -0.04 | 0.00 0.00 | -1.73 -1.72"]}, "curves_in_HSE06": {"columns": "x | Q in u½Å | the cell's energy in eV above its own minimum, of F_O–v_Al(+3) | of F_O–v_Al(+2). Brackets mark a point that the curve leaves out, as one charge's electrons are changing their state there or before it, and a dash one that wasn't obtained.", "points": ["-1.22 | -2.27 | 2.585 | (3.987)", "-0.92 | -1.71 | 1.413 | (2.902)", "-0.62 | -1.16 | 0.619 | (2.048)", "-0.33 | -0.61 | 0.165 | (1.442)", "0.00 | 0.00 | 0.000 | (0.968)", "0.25 | 0.46 | 0.083 | 0.625", "0.50 | 0.93 | 0.307 | 0.301", "0.75 | 1.39 | (0.597) | 0.078", "1.00 | 1.86 | (0.837) | 0.000", "1.34 | 2.49 | (1.065) | 0.148", "1.67 | 3.11 | – | 0.608", "2.02 | 3.75 | – | 1.409", "2.37 | 4.41 | – | 2.606"]}, "repeats": {"HSE06_in_80_sites_at_one_k_point": {"note": "A relaxation energy is a rough one, from an extended curve.", "level_above_valence_band_eV": 0.18, "distance_u½Å": 1.66, "relaxation_energies_eV": [1.56, 1.38], "barriers_eV": {"electron": "over 2.5"}}}, "host_crystal": {"primitive_cell_Å": ["-4.7596 0.0000 0.0000", "2.3798 -4.1219 0.0000", "-2.3798 1.3740 4.3321"], "supercell_matrix": [[-2, -3, -1], [0, 2, -1], [3, 0, -1]], "nearest_image_Å": 12.7, "means_over_directions_in_r²SCAN": {"optical_permittivity": 3.1, "static_permittivity": 10.1, "mean_longitudinal_optical_phonon_meV": 108}, "masses_of_one_band_and_valley_in_HSE06": {"electron": {"density_of_states": 0.38, "harmonic_mean": 0.38}, "hole": {"density_of_states": 2.1, "harmonic_mean": 0.9}}}, "notes_on_the_results": {"notes_with_values_in_HSE06_unless_they_name_another_method": ["The search for starts, in HSE06 or r²SCAN, met a state well under its own lowest F_O–v_Al(+3), at this charge or another, in which the host had rearranged further or another defect had formed. That state wasn't taken as a start.", "In the search for starts F_O–v_Al(+3) had another spin within 0.1 eV, so its spin is undecided.", "F_O–v_Al(+3) has opposed moments, and may be a broken-symmetry stand-in for its true spin state.", "In the search for starts F_O–v_Al(+2) had another spin within 0.1 eV, so its spin is undecided.", "In r²SCAN the search's lowest F_O–v_Al(+2) had a net spin of 4 μB, but that method's values here are at HSE06's spin.", "In HSE06, DD-r²SCAN, HISS and r²SCAN F_O–v_Al(+2) changes its electronic state on the way to the conduction band, probably as its remaining hole hops to the carrier's atom. Its curve is extended from before that change.", "In HSE06 the curves leave out one or more points at or between the minima, from where the energy or slope breaks from their trend, so barriers beyond that are less sure.", "In DD-r²SCAN and HISS the carrier changes its orbital on the defect between the minima. The curves keep to one orbital, so barriers beyond that change are less sure.", "In r²SCAN the level lies outside the gap, so one of the two charges would give up its carrier to a band."]}, "run_times": ["HSE06 relaxation and search for lower electronic states in our DFT code, 3 runs (189 atoms): 25 to 39 s each on one H100.", "HSE06 in our DFT code: both charges' relaxations, the points of both curves, and the searches for lower electronic states, 2 runs (79 to 189 atoms): 125 to 205 s each on one H100.", "HSE06 relaxation of the perfect supercell, and band edges in the primitive cell, in our DFT code, 2 runs (80 to 190 atoms): 9 to 22 s each on one H200.", "HSE06 electron–phonon couplings with the band edges in our DFT code (189 atoms): 133 s on one H100.", "DD-r²SCAN in our DFT code: both charges' relaxations, the points of both curves, and the searches for lower electronic states (189 atoms): 534 s on one H100.", "DD-r²SCAN relaxation of the perfect supercell, and band edges in the primitive cell, in our DFT code (190 atoms): 15 s on one H100.", "HISS in our DFT code: both charges' relaxations, the points of both curves, and the searches for lower electronic states (189 atoms): 381 s on one H100.", "HISS relaxation of the perfect supercell, and band edges in the primitive cell, in our DFT code (190 atoms): 28 s on one H200.", "r²SCAN in our DFT code: both charges' relaxations, the points of both curves, and the searches for lower electronic states (189 atoms): 1,016 s on 32 vCPUs (Intel Xeon 6975P-C).", "r²SCAN relaxation of the perfect supercell, and band edges in the primitive cell, in our DFT code (190 atoms): 20 s on 32 vCPUs (Intel Xeon)."]}